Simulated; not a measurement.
{"formula": "NiSe2", "space_group": "Pa-3", "property": "relaxed structure and ground state", "method": {"name": "r²SCAN-L", "program": "VASP 6.6.1", "in_general": "The crystal is relaxed with density functional theory in VASP, a plane-wave PAW code, using r²SCAN-L, a meta-GGA functional that takes the density's Laplacian in place of the orbitals' kinetic energy, with spin. DFT starts from a learned potential's guess (PET-MAD or PET-OMat) where that lies near the starting structure, and from the starting structure too where the guess goes far. A few collinear magnetic orders are tried wherever a moment survives, and the relaxation keeps the starting symmetry unless such an order lowers it. All this is at 0 K, for perfectly ordered crystals, without zero-point energy, spin–orbit coupling, a Hubbard U or long-range dispersion forces. VASP gives the energies, forces and stresses, and our own optimiser moves the atoms and the cell, with the stress corrected for the finite cutoff. With moments it converges badly in VASP at these settings. In our tests on 16 small magnets a tenth of its runs failed, and only four crystals had a result after four or more hours on 16 CPUs. Four elements that it doesn't take here converged in it to energies that seem too low by over 0.1 eV per atom, and a compound could do the same.", "caveats": ["In our tests this functional took one or more elements, which it isn't run on, to energies that seem too low by over 0.1 eV per atom. A compound could do the same."]}, "structure": {"cell": {"a": 5.953}, "sites": [["Ni", "4a", 0, 0, 0], ["Se", "8c", 0.379, 0.379, 0.379]], "relaxed_in": "r²SCAN-L", "starting_structure": "a measured one from the Crystallography Open Database", "before_relaxation": {"space_group": "Pa-3", "cell": {"a": 5.961}, "sites": [["Ni", "4a", 0, 0, 0], ["Se", "8c", 0.38, 0.38, 0.38]]}}, "values": {"volume_Å3_per_atom": 17.58, "density_g_per_cm3": 6.82, "formation_energy_eV_per_atom": -0.239, "band_gap_eV": 0.0, "magnetic_order": "none"}, "measured": ["Measured at an unlisted temperature: a = 5.961 Å (Adachi et al., Journal of the Physical Society of Japan 26, 631, 1969; COD 1537617). The relaxed volume is 0.4% smaller. In the measured cell, the relaxed fractional coordinates put every atom within 0.01 Å of its measured place."], "notes_on_the_results": {"notes": ["Relaxed NiSe₂: space group Pa-3, 12 atoms in the primitive cell, 17.58 Å³ per atom, 6.82 g/cm³", "Neighbours: Ni has 6 Se at 2.48 Å [NiSe₆ octahedron, angles 85 to 95°]. Se has 3 Ni at 2.48 Å and 1 Se at 2.50 Å.", "Formation energy: −0.239 eV per atom, from ferromagnetic fcc Ni (space group Fm-3m) and trigonal Se (space group P3_121).", "Magnetism: no moments.", "This is the lowest state found from seven collinear starts. On the structure relaxed from parallel spins, rougher runs with fewer k-points give the states these energies in meV per Ni: parallel (0.2 μB on Ni), −3.3; no moments, 0. With each relaxed and with the full k-points, the lowest of them loses its moments.", "Band gap (r²SCAN-L): none, so it is a metal. The density of states at the Fermi level, averaged over about 0.1 eV, is 0.68 per eV per atom."]}, "run_times": {"this_calculation": ["VASP, r²SCAN-L single point, 7 runs (12 atoms): from 95 s (108 k-points, light settings) to 12 min (108 k-points, spin-polarised, light settings) on 4 vCPUs, summing to 40 min.", "VASP, r²SCAN-L single point, 6 runs (spin-polarised): from 2.7 min (12 atoms, 250 k-points) to 21 min (24 atoms, 64 k-points, light settings) on 16 vCPUs, summing to 71 min.", "The learned potential PET-OMat, finite-difference Hessian to precondition DFT's relaxation (12 atoms): 12 s on 4 vCPUs (AMD EPYC).", "VASP, r²SCAN-L relaxation (12 atoms, 5×5×5 k-mesh, 4 steps): 3.4 min on 16 vCPUs (AMD EPYC).", "VASP, r²SCAN-L single point with band energies (12 atoms, 250 k-points, bands at 48 k-points): 3.6 min on 16 vCPUs (AMD EPYC).", "Together these used 23 vCPU-hours."]}}